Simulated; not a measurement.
{"series": "Wurtzites with 4 Y on cation sites, in a cell of 48 formula units, as a film at -1% strain", "what_changes": "the host", "about": "These values are gathered from the members' own records, and the series may have further members that aren't given here. A pair of members is compared in the methods that have both. The methods disagree on it if two put it in opposite orders, each by more than any stated margin, and it's otherwise too close to tell if one is within that margin. Signs are counted likewise. A percentage is null where the mean size is within the margin. Agreement between methods doesn't show that they're right.", "quantities": [{"quantity": "the wurtzite phase's gap, in eV", "methods_and_checks": ["DFT, from structures that the learned potential PET-MAD proposed. Each semilocal functional has its own relaxations, and any other method is a single point on those of r²SCAN+rVV10. A film is a bulk cell, strained from its own composition's stress-free wurtzite phase. The gap counts a defect's level. The nearest checks against measurements follow. The HSE06 gap, against AlScN, AlBN, AlYN and ZnMgO films: 12% off on 13 values (mark 10%); the changes are 39% off; 7 of 8 go the right way. This missed our marks."], "members": [{"member": "AlN", "r²SCAN+rVV10": 4.25, "r²SCAN": 4.27, "PBEsol": 3.56, "LDA": 3.78, "HSE06": 5.03}, {"member": "GaN", "r²SCAN+rVV10": 2.43, "r²SCAN": 2.43, "PBEsol": 1.97, "LDA": 2.18, "HSE06": 3.3}, {"member": "Al0.75Sc0.25N", "r²SCAN+rVV10": 3.7, "r²SCAN": 3.72, "PBEsol": 3.25, "LDA": 3.22, "HSE06": 4.58}, {"member": "Al0.67Sc0.33N", "r²SCAN+rVV10": 3.51, "r²SCAN": 3.53, "PBEsol": 3.08, "LDA": 3.07, "HSE06": 4.37}], "agreement": {"margin": 0.03, "all methods": {"on_each_member's_sign": {"agree": 4, "disagree": 0}, "on_each_pair's_order": {"agree": 6, "disagree": 0}}, "r²SCAN against r²SCAN+rVV10": {"on_each_member's_sign": {"agree": 4, "disagree": 0}, "on_each_pair's_order": {"agree": 6, "disagree": 0}, "mean_difference": 0.015, "mean_absolute_difference_as_percent_of_the_mean_size": 0.4, "mean_absolute_difference_in_changes_between_members_as_percent_of_their_mean_size": 1.1}, "PBEsol against r²SCAN+rVV10": {"on_each_member's_sign": {"agree": 4, "disagree": 0}, "on_each_pair's_order": {"agree": 6, "disagree": 0}, "mean_difference": -0.508, "mean_absolute_difference_as_percent_of_the_mean_size": 14.6, "mean_absolute_difference_in_changes_between_members_as_percent_of_their_mean_size": 14.0}, "LDA against r²SCAN+rVV10": {"on_each_member's_sign": {"agree": 4, "disagree": 0}, "on_each_pair's_order": {"agree": 6, "disagree": 0}, "mean_difference": -0.41, "mean_absolute_difference_as_percent_of_the_mean_size": 11.8, "mean_absolute_difference_in_changes_between_members_as_percent_of_their_mean_size": 12.7}, "HSE06 against r²SCAN+rVV10": {"on_each_member's_sign": {"agree": 4, "disagree": 0}, "on_each_pair's_order": {"agree": 6, "disagree": 0}, "mean_difference": 0.848, "mean_absolute_difference_as_percent_of_the_mean_size": 24.4, "mean_absolute_difference_in_changes_between_members_as_percent_of_their_mean_size": 5.5}}}, {"quantity": "the barrier to uniform reversal by the layered hexagonal structure, in meV per formula unit", "methods_and_checks": ["DFT, from structures that the learned potential PET-MAD proposed. Each semilocal functional has its own relaxations, and any other method is a single point on those of r²SCAN+rVV10. A film is a bulk cell, strained from its own composition's stress-free wurtzite phase. A barrier is its top over the starting state, so it leaves out the larger climb from any lower structure on the way. Barriers have no measured values. The nearest checks against measurements follow, for r²SCAN+rVV10. The steepest slope of a uniform reversal's energy against its polarisation, in stress-free cells, against alloy films' coercive fields: 4.0 times as large on 9 values (mark 50%). This missed our marks. In clamped AlScN it's 6 times. Films switch by nuclei and moving walls. That slope's relative changes, against those of coercive fields: the changes are 39% off; 12 of 14 go the right way. This met our marks."], "members": [{"member": "AlN", "r²SCAN+rVV10": 484.7, "r²SCAN": 486.8, "PBEsol": 442.2, "LDA": 454.1, "HSE06": 476.9}, {"member": "GaN", "r²SCAN+rVV10": 555.1, "r²SCAN": 540.3, "PBEsol": 525.6, "LDA": 554.6, "HSE06": 548.2}, {"member": "Al0.75Sc0.25N", "r²SCAN+rVV10": 343.6, "r²SCAN": 351.1, "PBEsol": 296.7, "LDA": 297.5, "HSE06": 338.0}, {"member": "Al0.67Sc0.33N", "r²SCAN+rVV10": 288.7, "r²SCAN": 299.2, "PBEsol": 241.5, "LDA": 237.1, "HSE06": 284.6}], "agreement": {"margin": 2.0, "all methods": {"on_each_member's_sign": {"agree": 4, "disagree": 0}, "on_each_pair's_order": {"agree": 6, "disagree": 0}}, "r²SCAN against r²SCAN+rVV10": {"on_each_member's_sign": {"agree": 4, "disagree": 0}, "on_each_pair's_order": {"agree": 6, "disagree": 0}, "mean_difference": 1.32, "mean_absolute_difference_as_percent_of_the_mean_size": 2.1, "mean_absolute_difference_in_changes_between_members_as_percent_of_their_mean_size": 8.6}, "PBEsol against r²SCAN+rVV10": {"on_each_member's_sign": {"agree": 4, "disagree": 0}, "on_each_pair's_order": {"agree": 6, "disagree": 0}, "mean_difference": -41.5, "mean_absolute_difference_as_percent_of_the_mean_size": 9.9, "mean_absolute_difference_in_changes_between_members_as_percent_of_their_mean_size": 6.1}, "LDA against r²SCAN+rVV10": {"on_each_member's_sign": {"agree": 4, "disagree": 0}, "on_each_pair's_order": {"agree": 6, "disagree": 0}, "mean_difference": -32.2, "mean_absolute_difference_as_percent_of_the_mean_size": 7.7, "mean_absolute_difference_in_changes_between_members_as_percent_of_their_mean_size": 18.0}, "HSE06 against r²SCAN+rVV10": {"on_each_member's_sign": {"agree": 4, "disagree": 0}, "on_each_pair's_order": {"agree": 6, "disagree": 0}, "mean_difference": -6.1, "mean_absolute_difference_as_percent_of_the_mean_size": 1.5, "mean_absolute_difference_in_changes_between_members_as_percent_of_their_mean_size": 1.3}}}, {"quantity": "the barrier on the lowest free path found, in meV per formula unit", "methods_and_checks": ["DFT, from structures that the learned potential PET-MAD proposed. Each semilocal functional has its own relaxations, and any other method is a single point on those of r²SCAN+rVV10. A film is a bulk cell, strained from its own composition's stress-free wurtzite phase. A barrier is its top over the starting state, so it leaves out the larger climb from any lower structure on the way. On a free path the rows of atoms needn't reverse in step, so its barrier depends on the cell's size. The main method is r²SCAN+rVV10. The other methods have only the saddle that is highest in the main one. Barriers have no measured values. The nearest checks against measurements follow, for r²SCAN+rVV10. The steepest slope of a uniform reversal's energy against its polarisation, in stress-free cells, against alloy films' coercive fields: 4.0 times as large on 9 values (mark 50%). This missed our marks. In clamped AlScN it's 6 times. Films switch by nuclei and moving walls. That slope's relative changes, against those of coercive fields: the changes are 39% off; 12 of 14 go the right way. This met our marks."], "members": [{"member": "AlN", "r²SCAN+rVV10": 73.8, "r²SCAN": 69.5, "PBEsol": 73.9, "LDA": 77.2, "HSE06": 70.4}, {"member": "GaN", "r²SCAN+rVV10": 104.4, "r²SCAN": 98.0, "PBEsol": 98.3, "LDA": 105.2, "HSE06": 95.7}, {"member": "Al0.75Sc0.25N", "r²SCAN+rVV10": 66.3, "r²SCAN": 63.0, "PBEsol": 63.2, "LDA": 66.0, "HSE06": 62.1}, {"member": "Al0.67Sc0.33N", "r²SCAN+rVV10": 70.1, "r²SCAN": 66.7, "PBEsol": 66.9, "LDA": 70.0, "HSE06": 65.8}], "agreement": {"margin": 2.0, "all methods": {"on_each_member's_sign": {"agree": 4, "disagree": 0}, "on_each_pair's_order": {"agree": 6, "disagree": 0}}, "r²SCAN against r²SCAN+rVV10": {"on_each_member's_sign": {"agree": 4, "disagree": 0}, "on_each_pair's_order": {"agree": 6, "disagree": 0}, "mean_difference": -4.35, "mean_absolute_difference_as_percent_of_the_mean_size": 5.5, "mean_absolute_difference_in_changes_between_members_as_percent_of_their_mean_size": 8.6}, "PBEsol against r²SCAN+rVV10": {"on_each_member's_sign": {"agree": 4, "disagree": 0}, "on_each_pair's_order": {"agree": 6, "disagree": 0}, "mean_difference": -3.07, "mean_absolute_difference_as_percent_of_the_mean_size": 4.0, "mean_absolute_difference_in_changes_between_members_as_percent_of_their_mean_size": 15.8}, "LDA against r²SCAN+rVV10": {"on_each_member's_sign": {"agree": 4, "disagree": 0}, "on_each_pair's_order": {"agree": 6, "disagree": 0}, "mean_difference": 0.95, "mean_absolute_difference_as_percent_of_the_mean_size": 1.5, "mean_absolute_difference_in_changes_between_members_as_percent_of_their_mean_size": 10.2}, "HSE06 against r²SCAN+rVV10": {"on_each_member's_sign": {"agree": 4, "disagree": 0}, "on_each_pair's_order": {"agree": 6, "disagree": 0}, "mean_difference": -5.15, "mean_absolute_difference_as_percent_of_the_mean_size": 6.5, "mean_absolute_difference_in_changes_between_members_as_percent_of_their_mean_size": 13.6}}}, {"quantity": "the polarisation that reverses by the layered hexagonal structure, in μC/cm²", "methods_and_checks": ["DFT, from structures that the learned potential PET-MAD proposed. Each semilocal functional has its own relaxations, and any other method is a single point on those of r²SCAN+rVV10. A film is a bulk cell, strained from its own composition's stress-free wurtzite phase. The nearest checks against measurements follow, for r²SCAN+rVV10. The polarisation, against the remanent one of AlScN, AlBN, AlYN, AlGdN, GaScN and ZnMgO films: 7% off on 15 values (mark 10%); the changes are 37% off; 6 of 6 go the right way. This met our marks."], "members": [{"member": "AlN", "r²SCAN+rVV10": 132.0, "r²SCAN": 131.7, "PBEsol": 131.0, "LDA": 133.1}, {"member": "GaN", "r²SCAN+rVV10": 131.6, "r²SCAN": 130.9, "PBEsol": 131.4, "LDA": 134.1}, {"member": "Al0.75Sc0.25N", "r²SCAN+rVV10": 115.1, "r²SCAN": 115.3, "PBEsol": 113.7, "LDA": 114.7}, {"member": "Al0.67Sc0.33N", "r²SCAN+rVV10": 108.4, "r²SCAN": 109.1, "PBEsol": 106.4, "LDA": 106.6}], "agreement": {"margin": 0.3, "all methods": {"on_each_member's_sign": {"agree": 4, "disagree": 0}, "on_each_pair's_order": {"agree": 5, "disagree": 1}}, "r²SCAN against r²SCAN+rVV10": {"on_each_member's_sign": {"agree": 4, "disagree": 0}, "on_each_pair's_order": {"agree": 6, "disagree": 0}, "mean_difference": -0.025, "mean_absolute_difference_as_percent_of_the_mean_size": 0.4, "mean_absolute_difference_in_changes_between_members_as_percent_of_their_mean_size": 5.4}, "PBEsol against r²SCAN+rVV10": {"on_each_member's_sign": {"agree": 4, "disagree": 0}, "on_each_pair's_order": {"agree": 5, "disagree": 1}, "mean_difference": -1.15, "mean_absolute_difference_as_percent_of_the_mean_size": 0.9, "mean_absolute_difference_in_changes_between_members_as_percent_of_their_mean_size": 6.6}, "LDA against r²SCAN+rVV10": {"on_each_member's_sign": {"agree": 4, "disagree": 0}, "on_each_pair's_order": {"agree": 5, "disagree": 1}, "mean_difference": 0.35, "mean_absolute_difference_as_percent_of_the_mean_size": 1.2, "mean_absolute_difference_in_changes_between_members_as_percent_of_their_mean_size": 16.5}}}]}